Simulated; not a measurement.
{"material": "P-3m1 Ti₂O(0001) on Pnma HfSi(001)", "family": "joints between two conductors", "design": {"substrate": "HfSi", "film": "Ti2O", "fit": 1}, "method": "One abrupt interface between two stoichiometric slabs in vacuum, at 0 K, with the film strained to the substrate. Indices are on the axes of each space group's standard setting. Each crystal was relaxed beforehand in r²SCAN+rVV10 in VASP. The learned potential PET-MAD ranked its faces and endings, and with D3 chose the arrangement, and but for magnetic metals and some other magnets set the film's thinning and inner displacements and each slab's far face, which DFT holds as they are. r²SCAN+rVV10 in our DFT code (PAW, 480 eV, dipole correction) relaxed up to 6 Å on each side of the interface, and the same atoms of each slab alone, for up to three pairs of endings. The values are those of the pair with the highest work of separation less the cost of its two cuts, which is the potential's less what the bare slabs gain in DFT.", "check_against_measurements": {"summary": "The works were compared with published values for 30 pairs. The 6 pairs of solid elements, whose values rest on estimated surface energies, were 0.27 J/m² off (root mean square), but the 24 of a metal on a carbide, nitride or boride, mostly measured as liquid drops and then raised by 28% (the median by which the solid metals' calculated surface energies exceed their liquids' measured surface tensions), were 1.3 J/m² too high on average, and their differences hardly beat predicting none (1.15 against 1.26 J/m²). The work functions of 41 faces, nearly all of elements, were 0.31 eV off, and 0.11 eV too low on average. Works between other compounds, and the distance, are unchecked. About a fifth of the library was added after this comparison: most of its magnets, ordered alloys and semimetals, every crystal of over 24 atoms, and those with Pr, Nd or a noble gas.", "properties": {"work of separation": {"bar": "missed, with an error in a change of 1.18 J/m², against a bar of 0.45 and 1.44 for predicting no change", "least_change_taken_as_resolved": "1.45 J/m²"}, "contact potential": {"bar": "missed, with an error in a change of 0.41 eV, against a bar of 0.30 and 0.82 for predicting no change", "least_change_taken_as_resolved": "0.45 eV"}}}, "warnings": ["Nothing tests how far the two crystals would react in time, or whether this interface could be grown. Other faces, endings or oxygen contents can give very different values."], "substrate": {"formula": "HfSi", "space_group": "Pnma", "lattice_lengths_A": [6.853, 3.761, 5.218], "face": "(001)", "cells_in_the_ending": 1, "outer_planes_before_relaxing": "HfSi, HfSi at 1.3 Å, HfSi at 2.6 Å", "on_the_relaxed_bare_face": "each element's outermost atom lies at a depth of 0.0 Å for Si and 0.1 Å for Hf", "bare_work_function_eV": 3.79}, "film": {"formula": "Ti2O", "space_group": "P-3m1", "lattice_lengths_A": [2.948, 2.948, 4.814], "face": "(0001)", "cells_in_the_ending": 1, "outer_planes_before_relaxing": "Ti, Ti at 2.2 Å", "on_the_relaxed_bare_face": "each element's outermost atom lies at a depth of 0.0 Å for Ti and 3.5 Å for O", "note": "The lattice lengths are the unstrained crystal's, and the bare levels the strained film's.", "bare_work_function_eV": 4.76}, "fit": "7 cells of Ti₂O(0001) on 2 of HfSi(001), with [1-540] along [010], in 51.5 Å² and 103 atoms; the film is strained by +1.5% and −3.6% in the plane and +0.9% along its normal", "values": {"work_of_separation_J_per_m2": 3.87, "shortest_distance_across_A": 2.56, "contact_potential_eV": 0.97}, "standard_errors": {}, "definitions": {"work_of_separation_J_per_m2": "The energy to part the interface into two relaxed slabs, with the film still strained.", "shortest_distance_across_A": "The shortest distance between an atom of the substrate and one of the film.", "contact_potential_eV": "The film's work function less the substrate's, on the bare faces that join."}, "search": ["the learned potential PET-MAD, with D3's dispersion, relaxed 32 placings of 2 pairs of endings, and has a work of separation of 4.29 J/m² for this one", "HfSi ends, before relaxing and in one cell of its face, in HfSi, HfSi at 1.3 Å, HfSi at 2.6 Å", "Ti₂O ends, before relaxing and in one cell of its face, in Ti, Ti at 2.2 Å"], "other_endings": [], "bonding": "shortest distance across 2.56 Å (Ti–Si, the film's atom first); contacts within 1.17 times their covalent radii and 0.7 Å of both atoms' shortest: Ti–Si 19.4 per nm² at 2.56–2.91 Å, Ti–Hf 19.4 per nm² at 2.74–3.33 Å", "structure": {"cell_A": [[-7.522, 0.0, 0.0], [-3.761, -6.853, 0.0], [0.0, 0.0, 40.32]], "symbols": "Hf Si Si Hf Hf Si Si Hf Hf Si Si Hf Hf Si Si Hf Hf Si Si Hf Hf Si Si Hf Hf Si Si Hf Hf Si Si Hf Hf Si Si Hf Hf Si Si Hf O Ti Ti O Ti Ti O Ti Ti O Ti Ti O Ti Ti O Ti Ti O Ti Ti O Ti Ti O Ti Ti O Ti Ti O Ti Ti O Ti Ti O Ti Ti O Ti Ti O Ti Ti O Ti Ti O Ti Ti O Ti Ti O Ti Ti O Ti Ti O Ti Ti", "substrate_atoms": 40, "positions_from_the_learned_potential_A": [[-6.58, -4.81, 6.96], [-4.7, -6.61, 6.86], [-4.7, -3.1, 7.88], [-6.58, -1.17, 8.1], [-4.7, -5.62, 9.44], [-6.58, -3.69, 9.46], [-6.58, -0.28, 10.65], [-4.7, -2.21, 10.69], [-6.58, -4.63, 12.01], [-4.7, -6.56, 12.09], [-4.7, -3.13, 13.24], [-6.58, -1.2, 13.31], [-4.7, -5.63, 14.61], [-6.58, -3.71, 14.67], [-6.58, -0.26, 15.84], [-4.71, -2.23, 15.94], [-6.58, -4.62, 17.25], [-4.72, -6.56, 17.27], [-4.7, -3.25, 18.63], [-6.59, -1.28, 18.38], [-2.82, -4.81, 6.96], [-8.46, -6.61, 6.86], [-8.46, -3.1, 7.88], [-2.82, -1.17, 8.1], [-8.46, -5.62, 9.44], [-2.82, -3.69, 9.46], [-2.82, -0.28, 10.65], [-8.46, -2.21, 10.69], [-2.82, -4.63, 12.01], [-8.46, -6.56, 12.09], [-8.46, -3.13, 13.24], [-2.82, -1.2, 13.31], [-8.47, -5.63, 14.61], [-2.82, -3.71, 14.7], [-2.82, -0.26, 15.81], [-8.46, -2.24, 15.94], [-2.82, -4.68, 17.32], [-8.44, -6.56, 17.29], [-8.46, -3.25, 18.63], [-2.83, -1.33, 18.3], [-3.57, -3.82, 33.46], [-2.53, -2.49, 32.57], [-9.56, -4.09, 30.22], [-3.66, -3.75, 28.93], [-2.57, -2.46, 27.62], [-9.63, -4.03, 25.39], [-3.73, -3.7, 24.13], [-2.66, -2.38, 22.86], [-2.71, -3.89, 20.47], [-3.03, -0.88, 33.46], [-5.75, -6.4, 32.57], [-1.5, -1.15, 30.22], [-3.12, -0.82, 28.93], [-5.8, -6.37, 27.62], [-1.57, -1.11, 25.38], [-3.15, -0.73, 24.09], [-5.91, -6.3, 22.59], [-1.42, -1.42, 20.66], [-8.4, -2.84, 33.46], [-7.37, -1.51, 32.57], [-6.87, -3.11, 30.22], [-8.5, -2.78, 28.93], [-7.41, -1.48, 27.62], [-6.94, -3.07, 25.38], [-8.53, -2.76, 24.07], [-7.44, -1.46, 22.82], [-6.68, -3.35, 20.48], [-4.11, -6.75, 33.46], [-3.07, -5.42, 32.57], [-6.34, -0.17, 30.22], [-4.2, -6.69, 28.93], [-3.11, -5.39, 27.62], [-6.42, -0.12, 25.38], [-4.32, -6.66, 24.06], [-3.26, -5.33, 22.86], [-10.24, -6.73, 20.76], [-5.72, -1.86, 33.46], [-4.68, -0.53, 32.57], [-4.19, -2.13, 30.22], [-5.81, -1.8, 28.93], [-4.72, -0.5, 27.62], [-4.26, -2.07, 25.4], [-5.85, -1.77, 24.1], [-4.8, -0.39, 22.89], [-4.35, -1.71, 20.71], [-8.94, -5.77, 33.46], [-7.9, -4.44, 32.57], [-7.41, -6.05, 30.22], [-9.03, -5.71, 28.93], [-7.95, -4.41, 27.62], [-7.49, -5.99, 25.37], [-9.1, -5.61, 24.08], [-8.08, -4.37, 22.64], [-7.91, -5.79, 19.89], [-6.26, -4.79, 33.46], [-5.22, -3.46, 32.57], [-4.73, -5.07, 30.22], [-6.35, -4.73, 28.93], [-5.26, -3.44, 27.62], [-4.82, -5.02, 25.37], [-6.45, -4.71, 24.02], [-5.3, -3.41, 22.8], [-5.0, -5.61, 19.8]], "relaxed_positions_A": [[-6.58, -4.81, 6.96], [-4.7, -6.61, 6.86], [-4.7, -3.1, 7.88], [-6.58, -1.17, 8.1], [-4.7, -5.62, 9.44], [-6.58, -3.69, 9.46], [-6.58, -0.28, 10.65], [-4.7, -2.21, 10.69], [-6.58, -4.63, 12.01], [-4.7, -6.56, 12.09], [-4.7, -3.13, 13.24], [-6.58, -1.2, 13.31], [-4.7, -5.63, 14.62], [-6.58, -3.71, 14.7], [-6.58, -0.27, 15.85], [-4.7, -2.23, 15.94], [-6.57, -4.62, 17.24], [-4.73, -6.55, 17.35], [-4.71, -3.27, 18.64], [-6.58, -1.28, 18.39], [-2.82, -4.81, 6.96], [-8.46, -6.61, 6.86], [-8.46, -3.1, 7.88], [-2.82, -1.17, 8.1], [-8.46, -5.62, 9.44], [-2.82, -3.69, 9.46], [-2.82, -0.28, 10.65], [-8.46, -2.21, 10.69], [-2.82, -4.63, 12.01], [-8.46, -6.56, 12.09], [-8.46, -3.13, 13.24], [-2.82, -1.2, 13.31], [-8.47, -5.63, 14.62], [-2.82, -3.72, 14.72], [-2.82, -0.27, 15.82], [-8.45, -2.23, 15.93], [-2.83, -4.69, 17.32], [-8.44, -6.53, 17.33], [-8.46, -3.27, 18.63], [-2.86, -1.33, 18.33], [-3.58, -3.8, 33.5], [-2.54, -2.47, 32.6], [-9.57, -4.07, 30.25], [-3.67, -3.74, 28.97], [-2.58, -2.44, 27.66], [-9.63, -4.03, 25.43], [-3.74, -3.71, 24.18], [-2.67, -2.39, 22.91], [-2.68, -3.89, 20.5], [-3.04, -0.86, 33.5], [-5.76, -6.39, 32.6], [-1.51, -1.14, 30.25], [-3.13, -0.8, 28.97], [-5.81, -6.36, 27.66], [-1.57, -1.09, 25.44], [-3.17, -0.73, 24.15], [-5.94, -6.3, 22.62], [-1.46, -1.4, 20.69], [-8.41, -2.82, 33.5], [-7.38, -1.49, 32.6], [-6.89, -3.09, 30.25], [-8.51, -2.76, 28.97], [-7.42, -1.46, 27.66], [-6.95, -3.06, 25.43], [-8.54, -2.74, 24.12], [-7.43, -1.47, 22.82], [-6.71, -3.36, 20.49], [-4.12, -6.74, 33.5], [-3.08, -5.41, 32.6], [-6.35, -0.16, 30.25], [-4.21, -6.68, 28.97], [-3.12, -5.38, 27.66], [-6.42, -0.12, 25.44], [-4.3, -6.66, 24.12], [-3.28, -5.32, 22.86], [-10.21, -6.76, 20.78], [-5.73, -1.84, 33.5], [-4.69, -0.51, 32.6], [-4.2, -2.12, 30.25], [-5.82, -1.78, 28.97], [-4.73, -0.48, 27.66], [-4.26, -2.08, 25.45], [-5.86, -1.76, 24.17], [-4.81, -0.36, 22.91], [-4.37, -1.76, 20.76], [-8.95, -5.76, 33.5], [-7.91, -4.43, 32.6], [-7.42, -6.03, 30.25], [-9.04, -5.7, 28.97], [-7.96, -4.4, 27.66], [-7.48, -5.98, 25.42], [-9.12, -5.62, 24.14], [-8.11, -4.37, 22.65], [-7.85, -5.8, 19.92], [-6.27, -4.78, 33.5], [-5.23, -3.45, 32.6], [-4.74, -5.05, 30.25], [-6.36, -4.72, 28.97], [-5.27, -3.42, 27.66], [-4.81, -5.02, 25.43], [-6.45, -4.69, 24.06], [-5.31, -3.4, 22.82], [-4.99, -5.58, 19.88]], "largest_force_eV_per_A": 0.035}, "run_times": ["structure search with the learned potential PET-MAD and D3 (103 atoms): 173 s on 16 vCPUs (AMD EPYC).", "r²SCAN+rVV10 relaxation of a slab in our DFT code, 3 runs (40 to 103 atoms): 46 to 257 s each on 16 vCPUs (AMD EPYC).", "r²SCAN+rVV10 single point of a slab in our DFT code, 3 runs (40 to 103 atoms): 77 to 433 s each on 16 vCPUs (AMD EPYC)."]}